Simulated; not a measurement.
{"series": "Guests put into the same voids of amorphous Ta₄N₅, in which only the guest changes", "guest": "Ir", "host": "amorphous Ta₄N₅", "what": "One extra Ir atom, put in turn into each cell's roomiest void and the roomiest that lies 4.5 Å or more from that, and the lowest way that was found out of the place in which it comes to rest. That can be the site of a host atom, which it has pushed away. These are single hops, often uphill or with neighbours moving too, and not a path across the film.", "method": "Plane-wave PAW DFT in our DFT code, in neutral cells at the host's own lattice, with a Gaussian smearing of 0.1 eV and no vibrational terms. r²SCAN relaxed the atoms to about 0.025 eV/Å, and ran climbing-image elastic bands to 0.06, at the one k-point (¼, ¼, ¼) and without the program's default test that a top has only one unstable direction. Its energies are single points with a search for lower electronic states, on a shifted 2×2×2 mesh, with a smooth cutoff centred on 570 eV, and are extrapolated to no smearing. PBEsol and RPBE have the same structures, scaled to the host's volume in that functional, with no relaxation or search of their own, so a very low barrier can come out negative. They start from r²SCAN's state, or for a foreign guest from V to Ni afresh, with a moment on it.", "search": "The learned potential PET-MAD-S 1.6 let the guest fall, up to six times, to any lower state that it found within 2 Å or behind a barrier under 0.3 eV. It then pulled it in up to 16 directions until it rested in a well 2 Å or more away, and relaxed up to six of those paths. r²SCAN ran up to four of the lowest. From r²SCAN's start, another learned potential then made bands to up to 32 points around the guest, and r²SCAN ran up to three of the lowest. Where r²SCAN met a lower start, both searches proposed again from there, for up to six rounds in all. r²SCAN's lowest band from the last start that moves the guest 1.8 Å or more is given, with any that ends in a well preferred.", "definitions": "The solution energy is the cell's with the guest, less the host's and that of an atom of the guest's element. Where the host relaxed to a lower state once the guest was taken out, that state is the reference (host_settled_by_eV). The barrier is the path's top over its start, and the top over the element is the sum of those two. Any settling of the glass along the path counts in its top and end. An element's reference is its crystal, relaxed in each functional: face-centred cubic Ir. A rate is (kT/h) exp(−barrier/kT), with that prefactor assumed, for a guest that is already at the start. It ignores the hop back, and so is no rate of diffusion. Neighbours lie within 0.45 Å of the sum of the two covalent radii. Charges and volumes are Bader's, and are null where the program warned of unstable basins at or beside the guest, and for Be, whose charges proved erratic. Moments are Hirshfeld's, and in a host that is otherwise no magnet a small one on the cell alone may be an artefact. atoms_near lists those within 3.6 Å of the guest, by their x, y and z from it in Å. band is at the one k-point, and gives each image's distance of the guest from its start in Å, and its energy in eV. Of the other bands, an unfinished one was usually stopped as too high, so its top is no saddle, and one to no well ends under 0.05 eV below its top. band's_warnings are the program's own codes. estimated_change_at_a_relaxed_volume_eV comes from the pressures and the bulk modulus, and isn't included in any value.", "lab_check": "This missed its check. It rests on three loose measurements of Cu's activation energy, with a mark of 25% on average. The last probably includes the energy of solution, and our mean top over the element is 58% under it. We found no value that we could use for amorphous Ta–N, Ta–Si–N, Ti–Si–N, W–N or a carbide. In 32 scored cases in metallic glasses the same barrier was on average 53% off, and too low in all. So these single hops' barriers and rates shouldn't be taken for those of long-range diffusion. No solution energy was checked.", "known_errors": "Sites differ, so in nitrides and carbides a case's mean solution energy has a standard error of about 0.24 eV (34% of its typical size), and its mean barrier one of 0.23 eV (18%). In other hosts those are 0.16 eV (26%) and 0.18 eV (16%). A missed path leaves a barrier too high, and a missed site leaves a solution energy too high and usually its barrier too low. A settling of the glass that no run exposed counts as binding, and leaves a solution energy too low. The later rounds of the search lowered the first round's top by over 0.1 eV in 161 of 791 voids. In 5% of hops the motion across the top is chiefly the host's, so the barrier of the guest's own step may differ. In 15 cases, a search twice as hard from another seed moved 90 solution energies by a mean of 0.24 eV (31% of their mean size): 22 down and 14 up by over 0.1 eV, and at worst by 2.0. It moved 88 barriers by a mean of 0.29 eV (22% of their mean size): 22 down and 24 up by over 0.1 eV, and at worst by 2.5. It moved those 15 cases' mean barriers by a mean of 0.16 eV (12% of their mean size). Going from the one k-point to the mesh moved 1309 barriers of voids and vacancies by a mean of 0.05 eV (5% of their mean size), and a 3×3×3 mesh then moved 16 voids' barriers by a mean of 0.02 eV (1% of their mean size). VASP's r²SCAN, on the same structures, differed from 23 barriers by a mean of 0.005 eV (0.5% of their mean size). The test of a top's order left 13 voids' barriers unchanged, 12 of them in metallic glasses. Three more, in trial cells of nitrides, gave no comparison, as the repeat found a lower start. No larger cell was tried.", "the_host": {"cells": "3 periodic cells with no surface, chosen from four or five for a low energy and no strong Bragg peak, though so small a cell can be partly ordered or demixed. Learned potentials quenched them from the melt (NEP89, under 1 GPa, at about 600 K/ps), with springs to keep hot anions from pairing. The learned PET-MAD-S 1.6 annealed each briefly and kept whichever of 330 or more local disturbances, swaps of unlike atoms among them, lowered it, and r²SCAN relaxed it to about zero stress. Such a glass can still settle further, and a deposited film can be more porous, less pure or crystalline.", "atoms_in_a_cell": {"N": 65, "Ta": 52}, "in_r²SCAN_without_spin": {"density_g_cm3": 12.26, "one_cell's_rough_bulk_modulus_GPa": 240, "states_at_the_Fermi_level_per_eV_and_atom": 0.22, "mean_Bader_charges_e": {"N": -1.66, "Ta": 2.08}}}, "over_the_voids": {"solution_energy_eV": {"count": 6, "mean": {"PBEsol": 0.75, "RPBE": 1.02}, "r²SCAN's_standard_error": 0.23, "methods'_agreement_beyond_0.05_eV": {"on_each_member's_sign": {"agree": 5, "disagree": 0, "too_close_to_tell": 1}, "on_each_pair's_order": {"agree": 12, "disagree": 2, "too_close_to_tell": 1}}}, "barrier_eV": {"count": 6, "mean": {"r²SCAN": 1.42, "PBEsol": 1.38, "RPBE": 1.29}, "r²SCAN's_standard_error": 0.2, "methods'_agreement_beyond_0.05_eV": {"on_each_member's_sign": {"agree": 6, "disagree": 0}, "on_each_pair's_order": {"agree": 14, "disagree": 1}}}, "top_over_the_element_eV": {"count": 6, "mean": {"r²SCAN": 2.27, "PBEsol": 2.13, "RPBE": 2.3}, "r²SCAN's_standard_error": 0.19, "methods'_agreement_beyond_0.05_eV": {"on_each_member's_sign": {"agree": 6, "disagree": 0}, "on_each_pair's_order": {"agree": 12, "disagree": 3}}}}, "voids": [{"cell": 1, "solution_energy_eV": {"r²SCAN": 0.71, "PBEsol": 0.51, "RPBE": 0.82}, "end_over_start_eV": {"PBEsol": 1.34, "RPBE": 1.51}, "log10_of_the_hop's_rate_per_s": {"100 °C": {"r²SCAN": -15.4, "PBEsol": -11.7, "RPBE": -12.8, "spread": 3.7}, "400 °C": {"r²SCAN": -2.5, "PBEsol": -0.5, "RPBE": -1.1, "spread": 2.0}}, "in_r²SCAN": {"start's_distance_from_the_void_Å": 2.7, "at_the_start": {"neighbours": {"N": {"count": 3, "shortest_Å": 2.04, "mean_Å": 2.2}, "Ta": {"count": 7, "shortest_Å": 2.58, "mean_Å": 2.8}}, "charge_e": -0.45, "volume_Å³": 18.6, "moment_μB": 0.0}, "host_atoms_displaced_over_1_Å_at_the_start": {}, "rise_in_the_cell's_pressure_on_insertion_GPa": 1.4, "estimated_change_at_a_relaxed_volume_eV": {"solution_energy": -0.03, "barrier": 0.0}, "at_the_top": {"neighbours": {"N": {"count": 4, "shortest_Å": 2.02, "mean_Å": 2.21}, "Ta": {"count": 9, "shortest_Å": 2.61, "mean_Å": 3.03}}, "charge_e": 0.02, "volume_Å³": 17.3, "moment_μB": 0.0}, "moving_most_across_the_top": "the guest", "at_the_end": {"neighbours": {"N": {"count": 4, "shortest_Å": 2.02, "mean_Å": 2.13}, "Ta": {"count": 8, "shortest_Å": 2.56, "mean_Å": 2.92}}, "charge_e": 0.22, "volume_Å³": 15.7, "moment_μB": 0.0}, "jump_Å": 2.72, "neighbours_left_behind": 6, "other_atoms_that_moved_over_1_Å": [], "band": [[0.0, 0.0], [0.3, 0.6], [0.6, 0.91], [1.2, 1.46], [1.5, 1.43], [1.8, 1.32], [2.0, 0.94], [2.0, 1.21], [2.4, 1.99], [2.7, 1.7], [2.7, 1.61]], "other_bands'_tops_eV": ["1.99", "2.16", "2.25 (unfinished)", "2.88 (unfinished)"], "moved_with_spin": false, "rise_in_the_cell's_pressure_from_start_to_top_GPa": 0.09}}, {"cell": 1, "barrier_eV": {"PBEsol": 0.45, "RPBE": 0.61}, "end_over_start_eV": {"PBEsol": -0.06, "RPBE": -0.02}, "log10_of_the_hop's_rate_per_s": {"100 °C": {"r²SCAN": 2.0, "PBEsol": 6.9, "RPBE": 4.6, "spread": 4.9}, "400 °C": {"r²SCAN": 7.1, "PBEsol": 9.8, "RPBE": 8.6, "spread": 2.7}}, "host_settled_by_eV": {"r²SCAN": 0.04}, "in_r²SCAN": {"start's_distance_from_the_void_Å": 0.7, "at_the_start": {"neighbours": {"N": {"count": 2, "shortest_Å": 2.11, "mean_Å": 2.17}, "Ta": {"count": 6, "shortest_Å": 2.48, "mean_Å": 2.83}}, "charge_e": -0.23, "volume_Å³": 18.1, "moment_μB": 0.0}, "host_atoms_displaced_over_1_Å_at_the_start": {}, "rise_in_the_cell's_pressure_on_insertion_GPa": 1.4, "estimated_change_at_a_relaxed_volume_eV": {"solution_energy": -0.05, "barrier": 0.01}, "at_the_top": {"neighbours": {"N": {"count": 3, "shortest_Å": 2.0, "mean_Å": 2.12}, "Ta": {"count": 6, "shortest_Å": 2.5, "mean_Å": 2.95}}, "charge_e": 0.11, "volume_Å³": 18.4, "moment_μB": 0.0}, "moving_most_across_the_top": "the guest", "at_the_end": {"neighbours": {"N": {"count": 4, "shortest_Å": 1.96, "mean_Å": 2.03}, "Ta": {"count": 6, "shortest_Å": 2.62, "mean_Å": 2.79}}, "charge_e": 0.36, "volume_Å³": 15.8, "moment_μB": 0.0}, "jump_Å": 2.48, "neighbours_left_behind": 6, "other_atoms_that_moved_over_1_Å": [], "band": [[0.0, 0.0], [0.1, 0.08], [0.5, 0.31], [0.9, 0.72], [1.5, 0.44], [1.8, 0.33], [2.4, 0.34], [2.5, 0.25]], "other_bands'_tops_eV": ["0.72", "1.39 (unfinished)", "1.59 (unfinished)", "1.98 (unfinished)"], "moved_with_spin": false, "rise_in_the_cell's_pressure_from_start_to_top_GPa": -0.18}}, {"cell": 2, "doubts": ["Some of these results are doubtful; see the notes after them."], "solution_energy_eV": {"r²SCAN": 0.7, "PBEsol": 0.52, "RPBE": 0.78}, "barrier_eV": {"r²SCAN": 1.25, "PBEsol": 1.3, "RPBE": 1.19}, "top_over_the_element_eV": {"r²SCAN": 1.95, "PBEsol": 1.82, "RPBE": 1.96}, "end_over_start_eV": {"r²SCAN": 0.94, "PBEsol": 0.57, "RPBE": 0.98}, "log10_of_the_hop's_rate_per_s": {"100 °C": {"r²SCAN": -4.1, "PBEsol": -4.7, "RPBE": -3.1, "spread": 1.6}, "400 °C": {"r²SCAN": 3.8, "PBEsol": 3.4, "RPBE": 4.3, "spread": 0.9}}, "host_settled_by_eV": {"r²SCAN": 0.6}, "in_r²SCAN": {"start's_distance_from_the_void_Å": 1.1, "at_the_start": {"neighbours": {"N": {"count": 2, "shortest_Å": 1.99, "mean_Å": 2.06}, "Ta": {"count": 7, "shortest_Å": 2.57, "mean_Å": 2.89}}, "charge_e": -0.57, "volume_Å³": 20.6, "moment_μB": 0.0}, "host_atoms_displaced_over_1_Å_at_the_start": {"Ta": 1}, "rise_in_the_cell's_pressure_on_insertion_GPa": 1.4, "estimated_change_at_a_relaxed_volume_eV": {"solution_energy": -0.04, "barrier": -0.03}, "at_the_top": {"neighbours": {"N": {"count": 1, "shortest_Å": 2.0, "mean_Å": 2.0}, "Ta": {"count": 6, "shortest_Å": 2.41, "mean_Å": 2.84}}, "charge_e": -0.82, "volume_Å³": 21.8, "moment_μB": 0.0}, "moving_most_across_the_top": "the guest", "at_the_end": {"neighbours": {"N": {"count": 4, "shortest_Å": 2.03, "mean_Å": 2.19}, "Ta": {"count": 8, "shortest_Å": 2.64, "mean_Å": 2.89}}, "charge_e": -0.23, "volume_Å³": 17.4, "moment_μB": 0.0}, "jump_Å": 2.16, "neighbours_left_behind": 4, "other_atoms_that_moved_over_1_Å": [], "band": [[0.0, 0.0], [0.1, 0.23], [0.4, 0.49], [1.0, 1.3], [1.5, 1.22], [1.7, 1.26], [2.1, 1.04], [2.2, 0.93], [2.2, 0.87], [2.2, 0.85], [2.2, 0.91]], "band's_warnings": ["neb_end_point"], "other_bands'_tops_eV": ["1.30", "1.30", "2.23 (unfinished)", "3.17 (unfinished)"], "moved_with_spin": false, "rise_in_the_cell's_pressure_from_start_to_top_GPa": 0.54}, "notes_on_the_results": {"doubts": ["The host settled by 0.6 eV around this guest, so its cell is no longer quite the one that other guests met."]}}, {"cell": 2, "doubts": ["Some of these results are doubtful; see the notes after them."], "solution_energy_eV": {"PBEsol": 0.6, "RPBE": 0.72}, "barrier_eV": {"r²SCAN": 1.88, "PBEsol": 1.98, "RPBE": 1.73}, "top_over_the_element_eV": {"r²SCAN": 2.49, "PBEsol": 2.58, "RPBE": 2.45}, "end_over_start_eV": {"r²SCAN": 0.75, "PBEsol": 0.45, "RPBE": 0.59}, "log10_of_the_hop's_rate_per_s": {"100 °C": {"r²SCAN": -12.5, "PBEsol": -13.9, "RPBE": -10.5, "spread": 3.4}, "400 °C": {"r²SCAN": -1.0, "PBEsol": -1.7, "RPBE": 0.2, "spread": 1.9}}, "host_settled_by_eV": {"r²SCAN": 0.31}, "in_r²SCAN": {"start's_distance_from_the_void_Å": 0.4, "at_the_start": {"neighbours": {"N": {"count": 2, "shortest_Å": 2.26, "mean_Å": 2.32}, "Ta": {"count": 7, "shortest_Å": 2.49, "mean_Å": 2.74}}, "charge_e": -1.0, "volume_Å³": 20.2, "moment_μB": 0.0}, "host_atoms_displaced_over_1_Å_at_the_start": {"N": 1, "Ta": 1}, "rise_in_the_cell's_pressure_on_insertion_GPa": 1.65, "estimated_change_at_a_relaxed_volume_eV": {"solution_energy": -0.09, "barrier": -0.07}, "at_the_top": {"neighbours": {"N": {"count": 1, "shortest_Å": 2.31, "mean_Å": 2.31}, "Ta": {"count": 5, "shortest_Å": 2.42, "mean_Å": 2.75}}, "charge_e": -0.9, "volume_Å³": 22.6, "moment_μB": 0.0, "atoms_near": "N 1.99 1.16 -0.25; Ta 1.96 -0.47 1.35; Ta 0.51 1.71 -1.77; Ta -2.00 -1.48 0.37; N -1.13 2.32 -0.12; Ta -2.28 0.95 -1.26; N -2.11 -1.02 -1.73; N 0.67 -0.38 2.95; N 1.16 -2.54 1.28; N -3.04 0.42 0.63; N 1.59 0.57 -2.92; N 0.73 -2.98 -1.75; Ta -0.35 -2.16 2.79"}, "moving_most_across_the_top": "the guest", "at_the_end": {"neighbours": {"N": {"count": 3, "shortest_Å": 2.17, "mean_Å": 2.24}, "Ta": {"count": 8, "shortest_Å": 2.59, "mean_Å": 2.87}}, "charge_e": -0.69, "volume_Å³": 20.4, "moment_μB": 0.0}, "jump_Å": 2.25, "neighbours_left_behind": 5, "other_atoms_that_moved_over_1_Å": ["Ta 1.5"], "band": [[0.0, 0.0], [0.0, 0.24], [0.1, 0.25], [1.2, 1.92], [2.3, 0.27], [2.1, 1.13], [2.3, 1.21], [2.3, 1.48], [2.2, 1.6], [2.1, 1.41], [2.2, 0.77]], "band's_warnings": ["neb_end_point"], "other_bands'_tops_eV": ["2.26 (unfinished)", "2.27 (unfinished)", "2.63 (unfinished)", "3.03 (unfinished)"], "moved_with_spin": false, "rise_in_the_cell's_pressure_from_start_to_top_GPa": 0.69}, "notes_on_the_results": {"doubts": ["The host settled by 0.3 eV around this guest, so its cell is no longer quite the one that other guests met."]}}, {"cell": 3, "barrier_eV": {"PBEsol": 1.59, "RPBE": 1.36}, "end_over_start_eV": {"PBEsol": 1.07, "RPBE": 1.07}, "log10_of_the_hop's_rate_per_s": {"100 °C": {"r²SCAN": -6.7, "PBEsol": -8.6, "RPBE": -5.5, "spread": 3.1}, "400 °C": {"r²SCAN": 2.3, "PBEsol": 1.2, "RPBE": 2.9, "spread": 1.7}}, "in_r²SCAN": {"start's_distance_from_the_void_Å": 1.3, "at_the_start": {"neighbours": {"N": {"count": 2, "shortest_Å": 2.08, "mean_Å": 2.08}, "Ta": {"count": 8, "shortest_Å": 2.61, "mean_Å": 2.95}}, "charge_e": -0.81, "volume_Å³": 21.6, "moment_μB": 0.0, "cell's_moment_μB": 0.5}, "host_atoms_displaced_over_1_Å_at_the_start": {}, "rise_in_the_cell's_pressure_on_insertion_GPa": 1.01, "estimated_change_at_a_relaxed_volume_eV": {"solution_energy": -0.02, "barrier": -0.04}, "at_the_top": {"neighbours": {"N": {"count": 2, "shortest_Å": 2.16, "mean_Å": 2.2}, "Ta": {"count": 8, "shortest_Å": 2.51, "mean_Å": 3.01}}, "charge_e": -0.77, "volume_Å³": 22.7, "moment_μB": 0.0}, "moving_most_across_the_top": "the guest", "at_the_end": {"neighbours": {"N": {"count": 2, "shortest_Å": 2.03, "mean_Å": 2.05}, "Ta": {"count": 8, "shortest_Å": 2.6, "mean_Å": 2.95}}, "charge_e": -0.65, "volume_Å³": 21.5, "moment_μB": 0.0}, "jump_Å": 2.22, "neighbours_left_behind": 6, "other_atoms_that_moved_over_1_Å": [], "band": [[0.0, 0.0], [0.0, 0.18], [0.1, 0.37], [0.4, 0.5], [0.7, 0.35], [0.6, 0.64], [0.9, 1.05], [1.6, 1.41], [2.0, 1.34], [2.2, 1.25], [2.2, 1.16]], "other_bands'_tops_eV": ["1.44", "1.48 (to no well)", "1.89 (unfinished)", "3.38 (unfinished)", "4.31 (unfinished)"], "moved_with_spin": false, "rise_in_the_cell's_pressure_from_start_to_top_GPa": 0.74}}, {"cell": 3, "solution_energy_eV": {"r²SCAN": 1.03, "PBEsol": 0.82, "RPBE": 1.23}, "barrier_eV": {"r²SCAN": 1.04, "PBEsol": 1.16, "RPBE": 0.92}, "top_over_the_element_eV": {"r²SCAN": 2.07, "PBEsol": 1.97, "RPBE": 2.15}, "end_over_start_eV": {"r²SCAN": 0.63, "PBEsol": 0.88, "RPBE": 0.63}, "log10_of_the_hop's_rate_per_s": {"100 °C": {"r²SCAN": -1.1, "PBEsol": -2.7, "RPBE": 0.5, "spread": 3.2}, "400 °C": {"r²SCAN": 5.4, "PBEsol": 4.5, "RPBE": 6.3, "spread": 1.8}}, "host_settled_by_eV": {"r²SCAN": 0.22}, "in_r²SCAN": {"start's_distance_from_the_void_Å": 2.1, "at_the_start": {"neighbours": {"N": {"count": 3, "shortest_Å": 1.99, "mean_Å": 2.16}, "Ta": {"count": 7, "shortest_Å": 2.63, "mean_Å": 2.95}}, "charge_e": -0.2, "volume_Å³": 20.1, "moment_μB": 0.0}, "host_atoms_displaced_over_1_Å_at_the_start": {"N": 1, "Ta": 1}, "rise_in_the_cell's_pressure_on_insertion_GPa": 0.88, "estimated_change_at_a_relaxed_volume_eV": {"solution_energy": -0.04, "barrier": -0.05}, "at_the_top": {"neighbours": {"N": {"count": 3, "shortest_Å": 2.21, "mean_Å": 2.3}, "Ta": {"count": 8, "shortest_Å": 2.54, "mean_Å": 2.97}}, "charge_e": -0.52, "volume_Å³": 19.6, "moment_μB": 0.0}, "moving_most_across_the_top": "the guest", "at_the_end": {"neighbours": {"N": {"count": 2, "shortest_Å": 2.11, "mean_Å": 2.13}, "Ta": {"count": 6, "shortest_Å": 2.44, "mean_Å": 2.88}}, "charge_e": -0.2, "volume_Å³": 18.4, "moment_μB": 0.0}, "jump_Å": 1.97, "neighbours_left_behind": 6, "other_atoms_that_moved_over_1_Å": [], "band": [[0.0, 0.0], [0.0, 0.06], [0.0, 0.29], [0.5, 0.86], [1.0, 1.02], [1.2, 0.54], [1.3, 0.61], [1.8, 0.63], [1.9, 0.52], [1.9, 0.54], [2.0, 0.56]], "band's_warnings": ["neb_end_point"], "other_bands'_tops_eV": ["1.80", "1.24 (unfinished)", "1.80 (unfinished)", "1.82 (unfinished)", "1.85 (unfinished)"], "moved_with_spin": false, "rise_in_the_cell's_pressure_from_start_to_top_GPa": 0.69}}], "run_times": ["a search for paths on the learned potential PET-MAD-S 1.6 (118 atoms): 3,650 s on 16 vCPUs (Intel Xeon).", "r²SCAN relaxations and elastic bands in our DFT code, for a guest in a void, 22 runs (118 atoms): 39 to 222 s each on one H200.", "searches for saddles and their ends with a learned potential, and not DFT, 11 runs (118 atoms): 71 to 209 s each on one shared H100.", "searches for lower electronic states, and single points in r²SCAN, PBEsol and RPBE, in our DFT code, 13 runs (117 to 118 atoms): 43 to 187 s each on one H200.", "a search for paths on the learned potential PET-MAD-S 1.6, 5 runs (118 atoms): 2,043 to 3,329 s each on 4 vCPUs (AMD EPYC).", "r²SCAN relaxation of an element's crystal in our DFT code (1 atoms): 9 s on 8 vCPUs (AMD EPYC).", "PBEsol relaxation of an element's crystal in our DFT code (1 atoms): 7 s on 8 vCPUs (AMD EPYC).", "RPBE relaxation of an element's crystal in our DFT code (1 atoms): 7 s on 8 vCPUs (AMD EPYC)."]}